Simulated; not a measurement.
{"formula": "BaCe2O4", "space_group": "Pnma", "property": "a calculation that gave no result", "of": {"calculation": "a slab", "settings": {"faces": 3, "most_electrons": 3000, "hybrid_electrons": 1200, "states": true, "thickness": 12, "hybrid": true}, "face": "(1 0 1)", "cut": "1 of 3"}, "method": {"name": "a slab, for the crystal as relaxed in r²SCAN+U (U = 1 eV on Ce)", "program": "dft"}, "notes": ["The remaining notes are on the crystal's structure and ground state.", "In our tests on UO₂, CeO₂ and CeF₃, the gap in r²SCAN+U was about 1 to 3 eV too narrow (against the measured gaps in Chen and Kaltsoyannis, J. Phys. Chem. C 126, 11426, 2022; Lukens et al., Chemical Science, 2023; and Itoh et al., Journal of Luminescence, 2009).", "r²SCAN+U can choose the wrong magnetic order, or give one to a crystal that really has none."], "caution": "The crystal's structure or ground state is in some doubt; see the notes after the results.", "structure": {"cell": {"a": 10.675, "b": 3.645, "c": 12.57}, "sites": [["Ba", "4c", 0.249, 0.25, 0.1472], ["Ce", "4c", 0.0766, 0.25, 0.8878], ["Ce", "4c", 0.0795, 0.25, 0.3874], ["O", "4c", 0.0706, 0.25, 0.5765], ["O", "4c", 0.2878, 0.25, 0.8256], ["O", "4c", 0.3768, 0.25, 0.5181], ["O", "4c", 0.4857, 0.25, 0.2834]], "relaxed_in": "r²SCAN+U (U = 1 eV on Ce)", "starting_structure": "a calculated one from the Materials Project"}, "ground_state": {"method": "r²SCAN+U", "program": "dft", "energy_above_hull_meV_per_atom": 0, "magnetic_order": "ferromagnetic", "kind_of_order_is_decided_in_this_method": false}, "notes_on_the_results": {"notes": ["The slab of (1 0 1) gave no values. A run needed more time or memory than it was given.", "The remaining notes are on the crystal's structure and ground state.", "Learned potentials relaxed some other structures of this formula and put them higher, and DFT didn't calculate them, so one may still be lower.", "The magnetic order is undecided, since the lowest states are too close to rank with confidence.", "The gap depends on the order: in r²SCAN+U and on the same k-points, another state, with opposed spins and no net moment, has a gap that is 0.12 eV wider."]}, "run_times": {"this_calculation": ["The learned potential PET-OMat, first guess at the structure, which DFT may not use (28 atoms): 7 s on 4 vCPUs (Intel Xeon).", "The learned potential PET-OMat, screening and relaxations of candidate slabs, 4 runs: from 60 s (at most 96 atoms, 1 face) to 6.3 min (at most 200 atoms, 4 faces) on 16 vCPUs, summing to 11 min.", "r²SCAN+U relaxation in a fixed cell, with its SCF unconverged, 4 runs (spin-polarised, cell with vacuum): from 8.6 min (28 atoms, 21 k-points) to 2.6 h (56 atoms, 15 k-points) on 16 vCPUs (AMD EPYC), summing to 5.1 h.", "r²SCAN+U relaxation in a fixed cell, 3 runs (spin-polarised, cell with vacuum): from 93 min (28 atoms, 21 k-points, 11 steps) to 4.2 h (56 atoms, 15 k-points, 3 steps) on 32 vCPUs (AMD EPYC), summing to 8.6 h.", "r²SCAN+U relaxation in a fixed cell, 6 runs (spin-polarised): from 13 min (28 atoms, 72 k-points, 4 steps) to 2.0 h (56 atoms, 48 k-points, 4 steps) on 16 vCPUs (AMD EPYC), summing to 4.9 h.", "r²SCAN+U single point, 7 runs (spin-polarised): from 85 s (28 atoms, 72 k-points) to 50 min (28 atoms, 75 k-points, cell with vacuum) on 16 vCPUs (AMD EPYC), summing to 2.0 h.", "r²SCAN+U single point, 4 runs (spin-polarised): from 5.1 min (28 atoms, 540 k-points) to 86 min (84 atoms, 16 k-points, cell with vacuum) on 32 vCPUs, summing to 3.1 h.", "r²SCAN+U single point, with its SCF unconverged, 6 runs (spin-polarised, cell with vacuum): from 51 min (84 atoms, 16 k-points) to 3.5 h (84 atoms, 60 k-points) on 32 vCPUs, summing to 12 h.", "r²SCAN+U single point, out of memory, 4 runs (spin-polarised, cell with vacuum): from 2 s to 3 s (both of those: 84 atoms, 16 k-points) on 32 vCPUs, summing to 10 s.", "r²SCAN+U relaxation in a fixed cell, unfinished (56 atoms, 14 k-points, spin-polarised, cell with vacuum): 5.0 h on 32 vCPUs (AMD EPYC).", "r²SCAN+U single point with band energies (28 atoms, 48 k-points, bands at 1 k-point, spin-polarised): 2.0 min on 16 vCPUs (AMD EPYC).", "r²SCAN+U single point with band energies (28 atoms, 24 k-points, bands at 1 k-point, spin-polarised): 3.1 min on 4 vCPUs (AMD EPYC).", "HSE06 single point with band energies (28 atoms, 24 k-points, bands at 1 k-point, spin-polarised): 11 min on 32 vCPUs (AMD EPYC).", "Together these used 1133 vCPU-hours."]}}